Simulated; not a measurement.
{"material": "Na(110) on TiSi-ended Ti₅Si₃(10−11) (Mn₅Si₃ structure)", "family": "metal films on silicides and a germanide", "design": {"metal": "Na(110)", "substrate": "Ti5Si3(10-11):TiSi"}, "interface": "Na(110) on TiSi-ended Ti₅Si₃(10−11) (Mn₅Si₃ structure)", "metal_structure": "bcc", "model": "A clean film on a clean face, at 0 K. It is strained to a common cell with at least six of its atoms to a layer, and never to a smaller one or a multiple of that, even where the two lattices match, so it usually meets the face at many different sites. The work of adhesion is the work to part them, or twice the metal's surface energy if that is less. The contact angle follows from it by the Young–Dupré equation.", "method": "r²SCAN+rVV10 with PAW at 450 eV, in the DFT code. The learned potential PET-MAD searched for the face's reconstruction and the film's placing, and DFT relaxed the lowest that it found, with the ceramic's lower half held and the film's outer layers rigid. There is no dipole correction. Each material's crystal and surface energy, and an insulator's band edges, were calculated once beforehand, and aren't among this design's timed runs.", "check_against_measurements": {"summary": "No measurement of wetting was found for these crystals, so the values are unchecked. On insulating oxides and halides, the same method's changes were 0.73 J/m² off, against 0.84 for predicting none.", "properties": {}}, "warnings": ["This face's ending names its highest atoms, or an ionic crystal's highest cation, which needn't make up its whole outer plane."], "caution": "Some of these results are doubtful; see the notes after them.", "work_of_adhesion_J_per_m2": 0.53, "work_to_part_J_per_m2": 1.23, "work_to_part_before_sides_relax_J_per_m2": 1.44, "work_to_part_by_PET_MAD_J_per_m2": 1.04, "given_back_as_sides_relax_J_per_m2": {"film": 0.19, "ceramic": 0.02}, "contact_angle_degrees": 0, "metal_surface_energy_J_per_m2": 0.26, "ceramic_surface_energy_mean_of_both_faces_J_per_m2": 2.6, "first_layer_above_highest_ceramic_atom_angstrom": 1.79, "first_layer_to_nearest_ceramic_atom": {"Na–Ti": {"least_angstrom": 3.13, "mean_angstrom": 3.3, "film_atoms": 10, "film_atoms_near_the_least": 9, "near_means_within_angstrom": 0.35}, "Na–Si": {"least_angstrom": 2.86, "mean_angstrom": 2.98, "film_atoms": 10, "film_atoms_near_the_least": 9, "near_means_within_angstrom": 0.35}}, "in_the_top_angstrom_of_a_cell_of_the_bare_face": "3 Ti and 3 Si", "area_angstrom2": 122.1, "film_principal_strains": [-0.0082, -0.0177], "angle_as_laid_between_film_shortest_in_plane_bond_and_face_shortest_repeat_degrees": 43.4, "k_mesh": [3, 2, 1], "crystals": ["Ti₅Si₃ is indexed in P63/mcm, with a = 7.432 Å, c = 5.100 Å, as DFT relaxed it. It started from the Crystallography Open Database's entry 1541130, which PET-MAD relaxed first."], "structure_relaxed_by_PET_MAD": {"cell_angstrom": [[-5.95, 6.771, 0.0], [-12.077, -6.771, 0.0], [0.0, 0.0, 33.159]], "elements": ["Ti", "Ti", "Ti", "Ti", "Si", "Si", "Ti", "Ti", "Ti", "Ti", "Si", "Si", "Ti", "Ti", "Si", "Si", "Ti", "Ti", "Ti", "Ti", "Si", "Si", "Ti", "Ti", "Ti", "Ti", "Si", "Si", "Ti", "Ti", "Si", "Si", "Ti", "Ti", "Ti", "Ti", "Si", "Si", "Ti", "Ti", "Ti", "Ti", "Si", "Si", "Ti", "Ti", "Si", "Si", "Ti", "Ti", "Ti", "Ti", "Si", "Si", "Ti", "Ti", "Ti", "Ti", "Si", "Si", "Ti", "Ti", "Si", "Si", "Ti", "Ti", "Ti", "Ti", "Si", "Si", "Ti", "Ti", "Ti", "Ti", "Si", "Si", "Ti", "Ti", "Si", "Si", "Ti", "Ti", "Ti", "Ti", "Si", "Si", "Ti", "Ti", "Ti", "Ti", "Si", "Si", "Ti", "Ti", "Si", "Si", "Na", "Na", "Na", "Na", "Na", "Na", "Na", "Na", "Na", "Na", "Na", "Na", "Na", "Na", "Na", "Na", "Na", "Na", "Na", "Na", "Na", "Na", "Na", "Na", "Na", "Na", "Na", "Na", "Na", "Na", "Na", "Na", "Na", "Na", "Na", "Na", "Na", "Na", "Na", "Na"], "positions_angstrom": [[-3.651, 2.605, 5.5], [-12.665, 2.605, 5.5], [-10.896, -4.0, 5.7], [-7.832, 2.77, 5.7], [-3.85, 0.12, 5.846], [-12.864, 0.12, 5.846], [-1.268, 0.476, 5.846], [-10.282, 0.476, 5.846], [-5.739, 4.661, 6.399], [-8.802, -2.11, 6.399], [-7.718, 0.254, 6.165], [-16.731, 0.254, 6.165], [-14.76, -1.541, 6.44], [-5.746, -1.541, 6.44], [-13.372, -3.731, 6.533], [-10.308, 3.04, 6.533], [-5.732, 1.572, 7.215], [-14.746, 1.572, 7.215], [-11.75, -1.807, 7.283], [-8.686, 4.964, 7.283], [-4.104, 3.46, 7.873], [-7.168, -3.311, 7.873], [-2.686, 1.252, 7.895], [-11.7, 1.252, 7.895], [-11.771, -4.865, 8.243], [-8.707, 1.906, 8.243], [-9.792, -0.498, 8.226], [-6.728, 6.273, 8.226], [-16.212, -0.82, 8.548], [-7.198, -0.82, 8.548], [-13.636, -0.396, 8.6], [-4.622, -0.396, 8.6], [-6.443, 3.924, 9.23], [-9.506, -2.847, 9.23], [-13.966, -2.857, 9.218], [-10.902, 3.914, 9.218], [-6.73, 1.439, 9.786], [-9.794, -5.332, 9.786], [-4.148, 1.856, 9.914], [-13.162, 1.856, 9.914], [-11.693, -0.834, 10.229], [-2.68, -0.834, 10.229], [-1.565, 1.589, 10.231], [-10.578, 1.589, 10.231], [-17.672, -0.161, 10.554], [-8.658, -0.161, 10.554], [-4.212, 4.385, 10.652], [-7.276, -2.386, 10.652], [-11.702, -3.858, 11.238], [-8.638, 2.908, 11.246], [-14.646, -0.519, 11.233], [-5.63, -0.521, 11.227], [-10.062, -1.982, 11.822], [-6.996, 4.783, 11.824], [-5.622, 2.541, 11.887], [-8.688, -4.224, 11.889], [-14.64, -3.556, 12.226], [-11.571, 3.222, 12.233], [-3.695, 0.792, 12.257], [-12.713, 0.803, 12.263], [-1.102, 0.525, 12.587], [-10.118, 0.534, 12.584], [-7.524, 0.936, 12.655], [-10.597, -5.829, 12.652], [-12.392, -1.521, 13.294], [-3.363, -1.531, 13.294], [-4.773, 5.228, 13.223], [-7.838, -1.54, 13.22], [-12.72, -3.988, 13.882], [-9.652, 2.775, 13.902], [-7.079, 3.211, 13.915], [-10.151, -3.554, 13.906], [-5.599, 0.461, 14.29], [-14.639, 0.497, 14.291], [-4.466, 2.873, 14.195], [-7.529, -3.879, 14.204], [-2.577, 1.128, 14.6], [-11.607, 1.117, 14.614], [-10.138, -1.067, 14.632], [-7.078, 5.699, 14.666], [-14.636, -2.518, 15.148], [-5.606, -2.531, 15.173], [-8.476, 0.806, 15.211], [-11.546, -5.939, 15.216], [-13.025, -0.651, 15.866], [-3.919, -0.684, 15.855], [-11.582, -2.788, 15.995], [-8.481, 3.915, 16.055], [-5.336, 4.51, 16.022], [-8.414, -2.214, 16.032], [-6.51, 2.207, 16.238], [-9.578, -4.497, 16.25], [-3.958, 2.0, 16.609], [-12.969, 2.033, 16.616], [-13.428, -4.44, 16.473], [-10.374, 2.282, 16.491], [-12.056, 10.372, 18.966], [-12.06, 6.476, 17.754], [-10.476, 4.089, 18.733], [-14.434, 8.092, 18.635], [-14.157, 3.798, 19.103], [-16.948, 6.4, 18.007], [-17.25, 2.426, 18.808], [-15.376, -0.177, 17.849], [-20.346, 3.852, 18.728], [-7.608, 6.584, 17.931], [-4.967, 5.385, 21.575], [-10.097, 8.256, 20.933], [-8.626, 5.135, 21.65], [-13.599, 8.605, 21.921], [-12.363, 5.31, 21.728], [-11.364, 1.854, 21.408], [-16.0, 5.276, 21.662], [-14.994, 1.776, 21.806], [-19.434, 5.369, 21.684], [-18.714, 1.86, 21.865], [-12.358, 10.302, 24.683], [-11.186, 6.917, 24.683], [-10.014, 3.531, 24.683], [-14.791, 6.917, 24.683], [-13.619, 3.531, 24.683], [-18.397, 6.917, 24.683], [-17.225, 3.531, 24.683], [-16.052, 0.146, 24.683], [-20.83, 3.531, 24.683], [-7.58, 6.917, 24.683], [-5.192, 5.224, 27.659], [-9.969, 8.61, 27.659], [-8.797, 5.224, 27.659], [-13.575, 8.61, 27.659], [-12.402, 5.224, 27.659], [-11.23, 1.839, 27.659], [-16.008, 5.224, 27.659], [-14.836, 1.839, 27.659], [-19.613, 5.224, 27.659], [-18.441, 1.839, 27.659]]}, "structure_relaxed_by_DFT": {"cell_angstrom": [[-5.95, 6.771, 0.0], [-12.077, -6.771, 0.0], [0.0, 0.0, 33.159]], "elements": ["Ti", "Ti", "Ti", "Ti", "Si", "Si", "Ti", "Ti", "Ti", "Ti", "Si", "Si", "Ti", "Ti", "Si", "Si", "Ti", "Ti", "Ti", "Ti", "Si", "Si", "Ti", "Ti", "Ti", "Ti", "Si", "Si", "Ti", "Ti", "Si", "Si", "Ti", "Ti", "Ti", "Ti", "Si", "Si", "Ti", "Ti", "Ti", "Ti", "Si", "Si", "Ti", "Ti", "Si", "Si", "Ti", "Ti", "Ti", "Ti", "Si", "Si", "Ti", "Ti", "Ti", "Ti", "Si", "Si", "Ti", "Ti", "Si", "Si", "Ti", "Ti", "Ti", "Ti", "Si", "Si", "Ti", "Ti", "Ti", "Ti", "Si", "Si", "Ti", "Ti", "Si", "Si", "Ti", "Ti", "Ti", "Ti", "Si", "Si", "Ti", "Ti", "Ti", "Ti", "Si", "Si", "Ti", "Ti", "Si", "Si", "Na", "Na", "Na", "Na", "Na", "Na", "Na", "Na", "Na", "Na", "Na", "Na", "Na", "Na", "Na", "Na", "Na", "Na", "Na", "Na", "Na", "Na", "Na", "Na", "Na", "Na", "Na", "Na", "Na", "Na", "Na", "Na", "Na", "Na", "Na", "Na", "Na", "Na", "Na", "Na"], "positions_angstrom": [[-3.651, 2.605, 5.5], [-12.665, 2.605, 5.5], [-10.896, -4.0, 5.7], [-7.832, 2.77, 5.7], [-3.85, 0.12, 5.846], [-12.864, 0.12, 5.846], [-1.268, 0.476, 5.846], [-10.282, 0.476, 5.846], [-5.739, 4.661, 6.399], [-8.802, -2.11, 6.399], [-7.718, 0.254, 6.165], [-16.731, 0.254, 6.165], [-14.76, -1.541, 6.44], [-5.746, -1.541, 6.44], [-13.372, -3.731, 6.533], [-10.308, 3.04, 6.533], [-5.732, 1.572, 7.215], [-14.746, 1.572, 7.215], [-11.75, -1.807, 7.283], [-8.686, 4.964, 7.283], [-4.104, 3.46, 7.873], [-7.168, -3.311, 7.873], [-2.686, 1.252, 7.895], [-11.7, 1.252, 7.895], [-11.771, -4.865, 8.243], [-8.707, 1.906, 8.243], [-9.792, -0.498, 8.226], [-6.728, 6.273, 8.226], [-16.212, -0.82, 8.548], [-7.198, -0.82, 8.548], [-13.636, -0.396, 8.6], [-4.622, -0.396, 8.6], [-6.443, 3.924, 9.23], [-9.506, -2.847, 9.23], [-13.966, -2.857, 9.218], [-10.902, 3.914, 9.218], [-6.73, 1.439, 9.786], [-9.794, -5.332, 9.786], [-4.148, 1.856, 9.914], [-13.162, 1.856, 9.914], [-11.693, -0.834, 10.229], [-2.68, -0.834, 10.229], [-1.565, 1.589, 10.231], [-10.578, 1.589, 10.231], [-17.672, -0.161, 10.554], [-8.658, -0.161, 10.554], [-4.212, 4.385, 10.652], [-7.276, -2.386, 10.652], [-11.689, -3.869, 11.232], [-8.624, 2.9, 11.238], [-14.643, -0.52, 11.214], [-5.627, -0.521, 11.214], [-10.066, -1.983, 11.842], [-6.997, 4.783, 11.837], [-5.62, 2.541, 11.871], [-8.686, -4.226, 11.871], [-14.626, -3.565, 12.209], [-11.559, 3.208, 12.214], [-3.698, 0.794, 12.269], [-12.717, 0.802, 12.272], [-1.094, 0.526, 12.574], [-10.112, 0.534, 12.568], [-7.511, 0.924, 12.649], [-10.578, -5.845, 12.645], [-12.389, -1.527, 13.286], [-3.356, -1.532, 13.287], [-4.754, 5.211, 13.202], [-7.817, -1.56, 13.195], [-12.712, -3.987, 13.873], [-9.645, 2.779, 13.888], [-7.051, 3.183, 13.911], [-10.119, -3.591, 13.909], [-5.6, 0.478, 14.286], [-14.629, 0.499, 14.286], [-4.418, 2.849, 14.149], [-7.479, -3.914, 14.15], [-2.549, 1.095, 14.599], [-11.573, 1.084, 14.607], [-10.114, -1.09, 14.594], [-7.046, 5.682, 14.63], [-14.612, -2.544, 15.126], [-5.589, -2.544, 15.132], [-8.474, 0.823, 15.192], [-11.533, -5.922, 15.19], [-13.03, -0.651, 15.86], [-3.961, -0.671, 15.853], [-11.59, -2.79, 15.957], [-8.497, 3.94, 15.996], [-5.292, 4.455, 15.974], [-8.364, -2.279, 15.957], [-6.531, 2.205, 16.28], [-9.587, -4.518, 16.295], [-3.97, 1.99, 16.58], [-12.969, 2.022, 16.584], [-13.415, -4.467, 16.462], [-10.354, 2.281, 16.464], [-11.96, 10.417, 18.931], [-12.231, 6.434, 17.649], [-10.574, 4.184, 18.614], [-14.454, 8.322, 18.646], [-14.344, 3.792, 19.005], [-16.833, 6.407, 17.908], [-17.337, 2.16, 18.718], [-15.357, -0.263, 17.732], [-20.249, 3.874, 18.688], [-7.616, 6.534, 17.883], [-4.932, 5.338, 21.613], [-10.044, 8.382, 21.055], [-8.603, 5.152, 21.542], [-13.61, 8.616, 21.918], [-12.36, 5.332, 21.662], [-11.394, 1.875, 21.327], [-15.983, 5.305, 21.637], [-14.977, 1.771, 21.751], [-19.416, 5.34, 21.681], [-18.643, 1.845, 21.842], [-12.354, 10.31, 24.642], [-11.182, 6.924, 24.642], [-10.01, 3.539, 24.642], [-14.787, 6.924, 24.642], [-13.615, 3.539, 24.642], [-18.393, 6.924, 24.642], [-17.221, 3.539, 24.642], [-16.048, 0.153, 24.642], [-20.826, 3.539, 24.642], [-7.577, 6.924, 24.642], [-5.188, 5.231, 27.618], [-9.965, 8.617, 27.618], [-8.793, 5.231, 27.618], [-13.571, 8.617, 27.618], [-12.399, 5.231, 27.618], [-11.226, 1.846, 27.618], [-16.004, 5.231, 27.618], [-14.832, 1.846, 27.618], [-19.61, 5.231, 27.618], [-18.437, 1.846, 27.618]]}, "work_of_adhesion_is_capped": "The calculated work to part is larger than the metal's own work of cohesion, so the work of adhesion is the latter. The work to part is the interface's, and a margin of under about 0.1 J/m² doesn't settle which would break first.", "notes_on_the_results": {"warnings": ["The first layer's atoms have moved sideways against one another by 1.0 Å in rms, so that layer has turned or rearranged under the rest of the film, and the results are for that structure. In PET-MAD this placing takes 1.04 J/m² to part, against a median of 1.02 for all 16."]}, "run_times": ["search of a film's placings with PET-MAD (136 atoms): 118 s on 16 vCPUs (AMD EPYC).", "r²SCAN+rVV10 relaxation of a slab, 5 runs (40 to 136 atoms): 37 to 498 s each on 16 vCPUs (AMD EPYC, Intel Xeon)."]}